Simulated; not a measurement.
{"formula": "NaNi4S2", "space_group": "Cmmm", "property": "plasma frequency and Fermi velocity", "method": {"name": "r²SCAN", "program": "The DFT code and BoltzTraP2 26.3.1", "known_error": "In our tests on 28 metals, its plasma frequencies missed the measured ones by 13% in the median and were mostly too high, most of all in the magnets Fe and FeSn, at 1.7 and 2.6 times the measured."}, "notes": ["BoltzTraP2 interpolated the bands from 490 irreducible k-points. The sums over the Fermi surface are at 300 K, without spin–orbit coupling. The plasma frequency is Drude's, unscreened. All electrons are taken to have one mean free path λ, which isn't calculated. Correlations that make electrons heavier are left out.", "These are the figures of the magnetic order that is given, and can change much with that order.", "The remaining notes are on the crystal's structure and ground state.", "r²SCAN can give a metal moments that are too large, or that the real one lacks, and can choose the wrong order."], "caution": "The crystal's structure or ground state is in some doubt; see the notes after the results.", "structure": {"cell": {"a": 3.569, "b": 15.595, "c": 3.594}, "sites": [["Na", "2a", 0, 0, 0], ["Ni", "4i", 0, 0.3077, 0], ["Ni", "4j", 0, 0.1941, 0.5], ["S", "4j", 0, 0.3894, 0.5]], "relaxed_in": "r²SCAN", "starting_structure": "a calculated one from the Alexandria database"}, "values": {"plasma_frequency_eV": 2.68, "rms_fermi_velocity_1e5_m_per_s": 3.0, "resistivity_times_mean_free_path_1e-16_ohm_m2": 22.9, "lowest_plasma_frequency_eV": 0.72, "highest_plasma_frequency_eV": 3.32, "resistivity_times_mean_free_path_along_best_axis_1e-16_ohm_m2": 15.2, "resistivity_times_mean_free_path_along_worst_axis_1e-16_ohm_m2": 234}, "ground_state": {"method": "r²SCAN", "program": "dft", "energy_above_hull_meV_per_atom": 31, "magnetic_order": "antiferromagnetic", "kind_of_order_is_decided_in_this_method": false}, "notes_on_the_results": {"notes": ["The plasma frequency is 3.32 eV along a, 3.17 along c and 0.72 along b, with a root mean square of 2.68. On their own k-mesh, these sums have 0.44 states per eV and atom at the Fermi level.", "The resistivity times λ is 15.2 × 10⁻¹⁶ Ω m² along a, 16.5 along c and 234 along b, with a harmonic mean of 22.9.", "The remaining notes are on the crystal's structure and ground state.", "The magnetic order is undecided, since the lowest states are too close to rank with confidence."]}, "run_times": {"this_property": ["r²SCAN single point with band energies, 6 runs (14 atoms, 540 k-points, spin-polarised): from 22 s (bands at 96 k-points) to 64 s (bands at 320 k-points) on 16 vCPUs, summing to 4.2 min.", "BoltzTraP2, band interpolation and Boltzmann transport, 3 runs (14 atoms, 20 bands): from 5 s (96 irreducible k-points) to 8 s (490 irreducible k-points) on 4 vCPUs (AMD EPYC), summing to 20 s.", "Together these used 68 vCPU-minutes."]}}